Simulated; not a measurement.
{"formula": "Sr2La6Cu7FeO20", "space_group": "Pm", "property": "magnetic ordering temperature, exchange couplings and magnons", "method": {"name": "r²SCAN linear response, with a classical Monte Carlo", "program": "The DFT code and UppASD 6.0.2"}, "notes": ["The spins are turned slightly, with all the electrons free to relax, and the energy is mapped on E = −Σ J e·e over pairs of unit vectors, so a positive J favours parallel spins.", "The response leaves out the U with which the crystal was relaxed.", "The Curie–Weiss temperature is much rougher than an ordering temperature, and can have the wrong sign where couplings compete.", "A coupling's neighbours are the number of such pairs that an atom of its first site has, on average.", "An element's sites are numbered as they come in the structure.", "The remaining notes are on the crystal's structure and ground state.", "In our tests on ten oxides and oxychlorides of divalent Cu, the gap in r²SCAN with a U missed measured ones by 0.4 eV on average, and was from 1.0 too narrow to 0.4 too wide.", "r²SCAN+U can choose the wrong magnetic order, or give one to a crystal that really has none.", "Where Cu is beyond divalent, the gap and the moments can be false: r²SCAN with a U gave both to LaCuO₃, whose films are paramagnetic metals (Wang et al., arXiv:2504.07369, 2025)."], "caution": "Some of these results are doubtful; see the notes after them.", "values": {"neel_temperature_K": 409, "mean_field_temperature_K": 626, "curie_weiss_temperature_K": -343, "model_keeps_the_order": true, "magnon_bandwidth_meV": 483, "fastest_magnon_speed_km_per_s": 81, "slowest_magnon_speed_km_per_s": 47, "mean_spins_with_what_they_induce_μB": {"Cu1": 0.57, "Cu2": 0.57, "Cu3": 0.51, "Cu4": 0.53, "Cu5": 0.52, "Cu6": 1.03, "Cu7": 0.52, "Fe": 4.59}, "chief_couplings": [{"pair": "Cu2–Cu3", "distance_Å": 3.35, "neighbours": 1, "spins": "parallel", "J_meV": -0.6}, {"pair": "Cu5–Cu7", "distance_Å": 3.36, "neighbours": 1, "spins": "parallel", "J_meV": -0.5}, {"pair": "Cu1–Cu7", "distance_Å": 3.36, "neighbours": 1, "spins": "parallel", "J_meV": -0.6}, {"pair": "Cu3–Cu4", "distance_Å": 3.37, "neighbours": 1, "spins": "parallel", "J_meV": -0.6}, {"pair": "Cu1–Fe", "distance_Å": 3.78, "neighbours": 1, "spins": "opposed", "J_meV": -21.4}, {"pair": "Cu2–Cu6", "distance_Å": 3.8, "neighbours": 1, "spins": "opposed", "J_meV": -21.7}, {"pair": "Cu4–Fe", "distance_Å": 3.81, "neighbours": 1, "spins": "opposed", "J_meV": -25.7}, {"pair": "Cu5–Cu6", "distance_Å": 3.83, "neighbours": 1, "spins": "opposed", "J_meV": -33.9}, {"pair": "Cu4–Cu6", "distance_Å": 3.83, "neighbours": 1, "spins": "opposed", "J_meV": -27.5}, {"pair": "Cu1–Cu1", "distance_Å": 3.92, "neighbours": 2, "spins": "opposed", "J_meV": -28.2}, {"pair": "Cu2–Cu2", "distance_Å": 3.92, "neighbours": 2, "spins": "opposed", "J_meV": -28.2}, {"pair": "Cu3–Cu3", "distance_Å": 3.92, "neighbours": 2, "spins": "opposed", "J_meV": -44.7}, {"pair": "Cu6–Cu6", "distance_Å": 3.92, "neighbours": 2, "spins": "opposed", "J_meV": -50.0}, {"pair": "Cu7–Cu7", "distance_Å": 3.92, "neighbours": 2, "spins": "opposed", "J_meV": -46.1}, {"pair": "Fe–Fe", "distance_Å": 3.92, "neighbours": 2, "spins": "opposed", "J_meV": -33.5}, {"pair": "Cu4–Cu4", "distance_Å": 3.92, "neighbours": 2, "spins": "opposed", "J_meV": -22.6}]}, "structure": {"cell": {"a": 10.734, "b": 3.923, "c": 10.726, "beta": 90}, "sites": [["Sr", "1a", 0.0034, 0, -0.0004], ["Sr", "1a", 0.4496, 0, 0.4911], ["La", "1a", 0.2205, 0, 0.2671], ["La", "1a", 0.2239, 0, 0.7668], ["La", "1a", 0.5012, 0, 0.9897], ["La", "1a", 0.7174, 0, 0.7102], ["La", "1a", 0.7402, 0, 0.2089], ["La", "1a", 0.9492, 0, 0.484], ["Cu", "1b", 0.199, 0.5, 0.5194], ["Cu", "1b", 0.2531, 0.5, 0.0192], ["Cu", "1b", 0.4741, 0.5, 0.2396], ["Cu", "1b", 0.6965, 0.5, 0.4616], ["Cu", "1b", 0.755, 0.5, 0.9613], ["Cu", "1b", 0.9766, 0.5, 0.2407], ["Cu", "1b", 0.976, 0.5, 0.7397], ["Fe", "1b", 0.4743, 0.5, 0.7385], ["O", "1a", 0.1891, 0, 0.5249], ["O", "1a", 0.2612, 0, 0.0239], ["O", "1a", 0.4741, 0, 0.233], ["O", "1a", 0.4748, 0, 0.7476], ["O", "1a", 0.7023, 0, 0.4597], ["O", "1a", 0.7493, 0, 0.9599], ["O", "1a", 0.9766, 0, 0.2459], ["O", "1a", 0.9752, 0, 0.7329], ["O", "1b", 0.0657, 0.5, 0.4028], ["O", "1b", 0.1083, 0.5, 0.8583], ["O", "1b", 0.1363, 0.5, 0.1517], ["O", "1b", 0.3124, 0.5, 0.6549], ["O", "1b", 0.342, 0.5, 0.3584], ["O", "1b", 0.3898, 0.5, 0.9061], ["O", "1b", 0.5718, 0.5, 0.5858], ["O", "1b", 0.6026, 0.5, 0.1168], ["O", "1b", 0.6391, 0.5, 0.8286], ["O", "1b", 0.8173, 0.5, 0.3331], ["O", "1b", 0.8488, 0.5, 0.6158], ["O", "1b", 0.8751, 0.5, 0.0895]], "relaxed_in": "r²SCAN+U (U = 3 eV on Cu and 2.5 eV on Fe)", "starting_structure": "a calculated one from the Materials Project"}, "ground_state": {"method": "r²SCAN+U", "program": "dft", "energy_above_hull_meV_per_atom": 5, "magnetic_order": "antiferromagnetic"}, "notes_on_the_results": {"notes": ["In this calculation it is an insulator, with a gap of 0.30 eV. That is judged on a k-mesh, between whose points so narrow a gap may close.", "All of one atom's couplings add up to: Cu1 +116, Cu2 +116, Cu3 +107, Cu4 +118, Cu5 +117, Cu6 +234, Cu7 +110, Fe +184 meV. In such a sum each counts as positive where it favours this order. The model fades them out between 7 and 14 Å, and each sum is of the faded ones, though the chief couplings are given whole. Couplings that aren't listed change these sums markedly. In the model, parallel spins lie 126 meV per spin above this order, with the structure held.", "In the model this order is stable against every small turn, so no spiral, canting or other order lies lower.", "The magnons are from linear spin-wave theory without anisotropy. The highest magnons lie above this calculation's gap of about 0.30 eV, though the theory assumes that they lie far below the electrons' own excitations. So their bandwidth may be far too high.", "The response is on a k-mesh of 45 points, with a smearing of 0.05 eV.", "With the same couplings, quantum spins that all had one S would have mean-field and Curie–Weiss temperatures (S + 1)/S times as large as these classical ones. But the model's moments differ in size, and if the real spins do too, no such factor holds.", "For Cr, Mn, Fe and Ni, r²SCAN's couplings are usually too strong (judging by Alaei et al., arXiv:2504.15764). Classical spins order too low, which partly hides that in the temperature.", "On Cu, r²SCAN's magnons are probably too high, as Sr₂CuO₂Cl₂'s are by nearly half."]}, "run_times": {"this_property": ["r²SCAN single point (72 atoms, 16 k-points, spin-polarised, light settings): 2.9 min on 16 vCPUs (AMD EPYC).", "r²SCAN single point with exchange couplings (72 atoms, 45 k-points, spin-polarised): 38 min on 60 vCPUs (Intel Xeon).", "UppASD, classical Heisenberg Monte Carlo temperature scan with the model's ground state and spin waves (16 spins and 1,616 couplings per cell, supercells of some thousands of spins): 2.2 min on 2 vCPUs (AMD EPYC).", "Together these used 39 vCPU-hours."]}}